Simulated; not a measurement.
{"formula": "MnIn2GeO6", "space_group": "R3", "property": "spontaneous polarisation and its reversal", "method": {"name": "r²SCAN+U (U = 1.7 eV on Mn), by the Berry phase along a path from a relaxed non-polar structure, at 0 K", "program": "The DFT code, with our own scripts for that structure, the path, the branch and the barrier", "known_error": "In our tests on 22 ferroelectric phases, the polarisation at 0 K was typically 28% from the one measured at finite temperature and usually too high, by half or more in all five with barriers under 5 meV per atom. At worst it was 6.6 times the measured one in SrBi₂Ta₂O₉ and 3.5 times in Sn₂P₂S₆, or 1.9 and 2.3 times other published values, which we took up only after seeing those misses. No measurement tests the barrier or the field."}, "notes": ["The polarisation is the change from the reference, a non-polar structure halfway to the reversed crystal, on the one branch that the Berry phase follows over 10 points of a path from there to the crystal, which are interpolated and not relaxed. It is the charge that this route carries, and one that moves other atoms, or turns whole molecules, can give another size or the opposite sign.", "The reference was relaxed with its symmetry held, and is given with its own axes, origin and order of sites.", "The shifts of the crystal's sites run from the reference to the crystal, and are measured from the mean of the O atoms.", "The ideal field comes from the path's steepest slope of the energy against the polarisation, with the whole crystal turning over at once. Real crystals switch at far lower fields, by moving the walls between domains, if they don't break down first.", "Of four far references that were found, DFT was given only the two that a learned potential, PET-OMat, chose after relaxing each itself. No value here is the potential's.", "References were sought only in the cell of the crystal's magnetic order. An antipolar order that needs a larger cell wasn't tried, and could lie far lower, even below the crystal.", "The remaining notes are on the crystal's structure and ground state.", "In our tests on oxides of divalent Mn or Ni, the gap in r²SCAN with a U was mostly too narrow, by up to 1.8 eV.", "r²SCAN+U can choose the wrong magnetic order, or give one to a crystal that really has none."], "caution": "Some of these results are doubtful; see the notes after them.", "structure": {"cell": {"a": 5.315, "c": 14.107}, "sites": [["Mn", "3a", 0, 0, 0], ["In", "3a", 0, 0, 0.2184], ["In", "3a", 0, 0, 0.7261], ["Ge", "3a", 0, 0, 0.5157], ["O", "9b", 0.0096, 0.7248, 0.6057], ["O", "9b", 0.0446, 0.3425, 0.1154]], "relaxed_in": "r²SCAN+U (U = 1.7 eV on Mn)", "starting_structure": "a calculated one from the Alexandria database"}, "values": {"spontaneous_polarisation_μC_per_cm2": 88.7, "switching_barrier_upper_bound_meV_per_atom": 98.6, "polar_well_depth_upper_bound_meV_per_atom": 57.4, "ideal_switching_field_upper_bound_MV_per_cm": 51.2, "its_components_along_the_axes_μC_per_cm2": {"c": -88.7}, "quanta_between_branches_μC_per_cm2": {"c": 196}, "shifts_along_the_polarisation_Å": {"Mn": 0.38, "In1": 1.27, "In2": 0.28, "Ge": 0.16, "O1": 0.09, "O2": -0.09}, "reference_band_gap_eV": 0.81, "reference_energy_above_the_crystal_meV_per_atom": 57.4, "reference_structure": {"space_group": "R-3", "cell": {"a": 5.416, "c": 13.567}, "sites": [["Mn", "3a", 0, 0, 0], ["In", "6c", 0, 0, 0.281], ["Ge", "3b", 0, 0, 0.5], ["O", "18f", 0.0233, 0.292, 0.5845]]}}, "ground_state": {"method": "r²SCAN+U", "program": "dft", "energy_above_hull_meV_per_atom": 37, "magnetic_order": "antiferromagnetic"}, "notes_on_the_results": {"notes": ["The path has a hump, 50% of the way from the crystal to the reference. It may be far smaller or absent on a better path, and another route could be easier. Without the hump, the barrier would be the reference's own height.", "The path has a gap at every point that was calculated.", "The search went on to far references, which take a large shear, or a shift of over 1.2 Å for some atom or 0.56 Å as a root mean square. Their paths' values are printed only for comparison, since a real crystal may well not switch by so long a route.", "A far one, in space group P-1, lies 320 meV per atom above the crystal. Its unrelaxed path's barrier is 461 meV per atom, and it carries 108 μC/cm².", "A far one, in space group P-1, lies 320 meV per atom above the crystal. Its unrelaxed path's barrier is 542 meV per atom, and it carries 108 μC/cm²."]}, "run_times": {"this_property": ["r²SCAN+U relaxation, 6 runs (20 atoms, spin-polarised): from 13 s (80 k-points, 2 steps) to 37 s (48 k-points, 12 steps) on 16 vCPUs, summing to 2.5 min.", "r²SCAN+U single point, 3 runs (20 atoms, spin-polarised): from 21 s (192 k-points) to 40 s (168 k-points) on 16 vCPUs (Intel Xeon), summing to 84 s.", "r²SCAN+U single point with band energies, 6 runs (20 atoms, spin-polarised): from 25 s (192 k-points, bands at 29 k-points) to 52 s (192 k-points, bands at 274 k-points) on 16 vCPUs (Intel Xeon), summing to 3.9 min.", "r²SCAN+U single point with Berry-phase polarisation, 32 runs (20 atoms, 100 k-points, spin-polarised): 11 to 91 s each on 16 vCPUs (Intel Xeon), summing to 19 min.", "The learned potential PET-OMat, screening of polarisation-switching paths (20 atoms, 4 paths): 33 s on 4 vCPUs (AMD EPYC).", "Together these used 7.2 vCPU-hours."]}}